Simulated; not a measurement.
{"fragment": "Al(CH3)2Cl", "formula": "AlC2H6Cl", "face": "NiAl(110)", "about": "Part of a network of reactions for the thermal atomic layer deposition of NiAl on itself. The slab was cut from the crystal at rev-vdW-DF2's lattice (a = 2.881 Å), and is 6.2 Å thick, with its lowest 50% of atoms held and Al and Ni outermost. In rev-vdW-DF2 it had the lowest surface energy of 8 endings of 5 low-index faces that aren't polar, each in its smallest cell, at chemical potentials midway between those of the film's equilibria with its two neighbouring solids. In rev-vdW-DF2's tests of this slab with Cl, CO and an adatom, a finer k-mesh than the energies' moved an energy of adsorption by up to 0.02 eV (1.2%), a wider cell (where the site was the same) by 0.01 eV (1.1%), and more held layers by 0.04 eV (2.9%), where the percentages are of those energies' mean size.", "method": "Plane-wave PAW DFT. rev-vdW-DF2 made the structures and vibrations, from starts that learned potentials proposed, and r²SCAN+rVV10, optB88-vdW and RPBE are single points on those structures. optB88-vdW is close kin to rev-vdW-DF2, so their agreement shows little, and RPBE has no dispersion, so it binds large fragments too weakly. A star marks what is adsorbed. Each fragment is alone in its cell on a clean face, where a film that grows is crowded and rough. Energies are electronic, with no zero-point energy unless they say so. The slab is Al32Ni32, with its lowest 32 atoms held, in a cell of 0.94 nm² by 22.5 Å, with a dipole correction. Its k-mesh is 2×2 shifted for structures and 3×3 for energies, which are extrapolated from a Gaussian smearing of 0.2 eV. Each energy had a search for lower electronic states. rev-vdW-DF2's also tested for a magnet, and the other methods have spin only where it found one. Free molecules and solids were relaxed in rev-vdW-DF2 too, in cells and meshes of their own, and each method has one cutoff for them and the slab. Atoms count as bonded within 1.22 times the sum of their covalent radii plus 0.1 Å, and hollows of different stacking aren't told apart. Wavenumbers are with the slab held still, so by the reduced mass the stretch of a bond to one of its atoms is too low, by up to about half where that atom is much the lighter.", "search": "The learned potential PET-MAD relaxed 112 starts, which were made by bringing the free molecule down onto the face, and as that could put its centre on the slab, 48 more that were docked. It then tried 64 changes to the lowest. Another learned potential relaxed 144 more starts. DFT relaxed 5 of the proposed structures.", "known_errors": ["Against 9 binding energies of H, O and small molecules on Ru, Rh and Ir, derived from measurements, the mean absolute error was 0.33 eV (29% of the mean size) in rev-vdW-DF2, 0.49 (43%) in r²SCAN+rVV10, 0.33 (29%) in optB88-vdW and 0.29 (25%) in RPBE. In rev-vdW-DF2, all of them were too strong. RPBE's error is mostly that of NH₃ and two alkanes, which it binds too weakly or not at all. In rev-vdW-DF2, 7 differences between them of over 0.2 eV (0.61 on average) were 25% off, and 100% had the right sign. So rev-vdW-DF2 missed our pass mark (0.2 eV and 25%, with differences under 50% off and 85% right in sign). Trends between faces are barely tested. No measured case had a halogen, a precursor or a large ligand, or was on Mo or a compound.", "In all 26 whole reactions that were checked against tabulated enthalpies (of metal halides, carbonyls and RuO₄), all four methods put the way from the gaseous precursor to the film too far uphill, by a mean 1.6 to 1.9 eV a molecule (47% to 57% of the mean size). Their spread doesn't show this error, and how it's shared among the steps is unknown.", "A random 75 early fragments were searched again, about three times as hard and from another seed. In rev-vdW-DF2 that found a state over 0.1 eV lower (3% of a mean formation energy) in 6 of them, by at most 0.8 eV. The larger ones among them had had about 50 to 65 starts on PET-MAD, where later ones have 112."], "adsorption_energy_eV": {"reaction": "Al(CH3)2Cl(g) → Al(CH3)2Cl*", "rev-vdW-DF2": -1.16, "r²SCAN+rVV10": -1.28, "optB88-vdW": -1.21, "RPBE": -0.26, "range": "1.02 eV, 104% of their mean size (0.12 eV without RPBE)", "signs": "agree"}, "formation_energy_eV": {"reaction": "Al(solid) + 2 CH4(g) + HCl(g) → Al(CH3)2Cl* + 1.5 H2(g)", "rev-vdW-DF2": -1.01, "r²SCAN+rVV10": -1.06, "optB88-vdW": -1.28, "RPBE": -0.01, "range": "1.27 eV, 151% of their mean size (0.27 eV without RPBE)", "signs": "too near zero to tell"}, "desorption": {"about": "Whole, by detailed balance with an ideal gas, assuming that every collision sticks with no barrier, on 15 sites a nm². It may react sooner. The adsorbate's atoms vibrate harmonically on a rigid slab, with imaginary modes and those under 50 cm⁻¹ raised to that, which understates the entropy of what is loosely bound.", "°C": [200, 300, 400], "rev-vdW-DF2_zero_point_change_on_adsorbing_eV": 0.01, "free_energy_of_adsorption_at_10_Pa_eV": {"rev-vdW-DF2": [0.16, 0.43, 0.69], "r²SCAN+rVV10": [0.04, 0.31, 0.57], "optB88-vdW": [0.11, 0.38, 0.64]}, "log10_rate_constant_per_s": {"rev-vdW-DF2": [5.7, 7.7, 9.0], "r²SCAN+rVV10": [4.4, 6.6, 8.1], "optB88-vdW": [5.1, 7.2, 8.6], "range": [1.3, 1.1, 0.9]}, "unbound_at_this_structure_or_too_weakly_bound_for_a_rate_in": ["RPBE"]}, "in_rev-vdW-DF2": {"bonded": "Al to 1 Al and 1 Ni; Cl to 1 Al", "bonds_to_the_slab_Å": {"Al1–Ni(s)": [2.5], "Al1–Al(s)": [3.1], "Cl10–Al(s)": [2.37]}, "own_bonds_Å": {"Al1–C2": 1.98, "Al1–C6": 1.99, "Al1–Cl10": 2.38}, "bader_charge_e": -0.17, "bader_charges_e": {"Al1": 2.14, "C2": -0.7, "C6": -0.71, "Cl10": -0.85}, "work_function_eV": {"clean": 4.89, "with_it": 5.02}, "d_band_centre_of_the_bonded_atoms_when_clean_eV": -1.53, "largest_move_of_a_slab_atom_Å": 0.18, "wavenumbers_cm-1": "32 51 54 109 126 128 142 151 165 181 220 270 542 559 604 644 655 692 1162 1171 1379 1387 1389 1398 2898 2912 2968 2985 2986 2993", "poses_and_their_eV_above_it_on_the_structures_mesh": [["Al to 1 Al and 1 Ni; Cl to 1 Al", 0.0], ["Al to 1 Al and 2 Ni; Cl to 1 Ni", 0.16]], "structure_Å": "Al1 0.00 0.00 2.30; C2 -1.65 0.44 3.29; H3 -1.94 1.50 3.17; H4 -2.51 -0.17 3.00; H5 -1.47 0.27 4.37; C6 1.71 0.64 3.08; H7 1.81 1.73 2.99; H8 1.67 0.38 4.15; H9 2.64 0.19 2.69; Cl10 0.27 -2.35 2.54; Al(s) 2.07 -0.02 -0.01; Ni(s) -0.41 0.01 -0.17; Al(s) 0.39 -2.37 0.18"}, "run_times": ["a search for a fragment's poses with the learned potential PET-MAD (74 atoms): 633 s on 16 vCPUs (AMD EPYC).", "relaxations with a learned potential, and not DFT (74 atoms): 23 s on one shared H100.", "rev-vdW-DF2 relaxation of a slab, 6 runs (64 to 74 atoms): 23 to 182 s each on 16 vCPUs (AMD EPYC, Intel Xeon).", "rev-vdW-DF2 single point on a slab, with a search for lower electronic states, 3 runs (64 to 74 atoms): 11 to 148 s each on 16 vCPUs (AMD EPYC).", "r²SCAN+rVV10 single point on a slab, with a search for lower electronic states, 2 runs (64 to 74 atoms): 71 to 154 s each on 16 vCPUs (AMD EPYC).", "optB88-vdW single point on a slab, with a search for lower electronic states, 2 runs (64 to 74 atoms): 18 to 36 s each on 16 vCPUs (AMD EPYC).", "RPBE single point on a slab, with a search for lower electronic states, 2 runs (64 to 74 atoms): 17 to 29 s each on 16 vCPUs (AMD EPYC).", "rev-vdW-DF2 force constants of an adsorbate by finite differences in the DFT code, 2 runs (74 atoms): 306 to 342 s each on 16 vCPUs (AMD EPYC)."]}